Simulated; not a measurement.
{"formula": "K3BiPu2Se6", "space_group": "C2/m", "property": "orbital make-up of the electronic states", "method": {"name": "r²SCAN+rVV10, with Löwdin's projections of the states", "program": "our DFT code", "known_error": "In our tests on 61 crystals, our DFT code and VASP agreed within 0.05 eV on a centre and 1 point on a share nine times in ten, but another choice of orbitals often changes a share by 10 to 60% of itself, and typically moves a centre by 0.1 eV, or by 0.3 for an early metal's d and 0.7 for a metal's p."}, "notes": ["Our DFT code projects the states on free atoms' orbitals, made orthogonal by Löwdin's method, and our own script averages over energy, so counts and shares are approximate.", "A shell's centre is the mean energy of the middle 80% of its filled states, over all its element's atoms, and its marks are the means around their 10% and 90% points. Its count includes its share of the bonds, so a formally empty shell has one too.", "Energies are from the valence-band top, and states are counted down to −12 eV, or −17 for K 3p, Bi 6s, Bi 6p, Pu 6d and Se 4p. A shell may have gaps between its marks, so its centre is a mean and needn't be a level. Weight in a distant band can pull a mark far out, and the centre too.", "In reality the 5f states of Pu are much changed by spin–orbit coupling and by correlation, which are left out, so their figures are only a rough guide.", "The shares of the highest filled and the lowest empty state are means over any states that are degenerate with them. Those within 0.3 eV can differ, since a flatter band nearby can outweigh that state.", "The rest of the states lies in shells that aren't named, such as most elements' outer s, or in no orbital, as between the atoms. Most metals' empty p shells aren't projected on, so their neighbours' counts and shares take in part of that weight.", "The d shell of Pu is wide enough to take in part of the neighbours' states, so its weight in the filled states can be too high.", "These states are calculated without spin–orbit coupling, which would split Bi 6p and Se 4p.", "The remaining notes are on the crystal's structure and ground state.", "A partly filled 5f shell has several states in r²SCAN, and a calculation can end in one that is up to 0.1 eV per atom above the lowest, with another gap and another ranking of the magnetic orders.", "r²SCAN puts the filled 5f levels of plutonium too high and the empty ones too low, so the real gap may be much wider than r²SCAN's. The ground state leaves out spin–orbit coupling, which may narrow or close its gap.", "r²SCAN+rVV10 can choose the wrong magnetic order, or give one to a crystal that really has none."], "caution": "The crystal's structure or ground state is in some doubt; see the notes after the results.", "structure": {"cell": {"a": 7.437, "b": 12.872, "c": 7.928, "beta": 108.23}, "sites": [["K", "2a", 0, 0, 0], ["K", "4g", 0, 0.335, 0], ["Bi", "2d", 0, 0.5, 0.5], ["Pu", "4h", 0, 0.1669, 0.5], ["Se", "4i", 0.2354, 0, 0.7117], ["Se", "8j", 0.2383, 0.3323, 0.7123]], "relaxed_in": "r²SCAN+rVV10", "starting_structure": "a calculated one from the Alexandria database"}, "values": {"filled_shells": {"K 3p": {"electrons_per_atom": 6.0, "centre_eV": -14.0, "lower_mark_eV": -14.1, "upper_mark_eV": -13.7}, "Bi 6s": {"electrons_per_atom": 2.0, "centre_eV": -10.46, "lower_mark_eV": -13.3, "upper_mark_eV": -3.5}, "Bi 6p": {"electrons_per_atom": 2.2, "centre_eV": null, "lower_mark_eV": null, "upper_mark_eV": -3.0}, "Pu 6d": {"electrons_per_atom": 2.0, "centre_eV": null, "lower_mark_eV": null, "upper_mark_eV": -1.8}, "Pu 5f": {"electrons_per_atom": 5.3, "centre_eV": -0.59, "lower_mark_eV": -1.8, "upper_mark_eV": 0.0}, "Se 4p": {"electrons_per_atom": 4.7, "centre_eV": -2.34, "lower_mark_eV": -3.8, "upper_mark_eV": -1.4}}, "shares_within_0.3_eV_of_the_valence_band_top_percent": {"Pu 5f": 90, "Se 4p": 8, "Pu 6d": 1, "the rest": 1}, "shares_within_0.3_eV_of_the_conduction_band_bottom_percent": {"Pu 5f": 88, "Se 4p": 7, "Pu 6d": 2, "Bi 6p": 1, "the rest": 2}, "shares_of_the_highest_filled_state_percent": {"Pu 5f": 99}, "shares_of_the_lowest_empty_state_percent": {"Pu 5f": 93, "Se 4p": 3, "Pu 6d": 2, "Bi 6p": 1, "the rest": 1}}, "ground_state": {"method": "r²SCAN+rVV10", "program": "our DFT code", "energy_above_hull_meV_per_atom": 0, "magnetic_order": "antiferromagnetic"}, "notes_on_the_results": {"notes": ["Part of Bi 6p lies far down, among the s bands, which pull its lower mark down to −9.9 eV, and can pull its centre too, which comes out at −4.19 eV, so neither is given as a value.", "Part of Pu 6d lies far down, among the s bands, which pull its lower mark down to −12.6 eV, and can pull its centre too, which comes out at −4.45 eV, so neither is given as a value.", "The highest energy at which K 3p holds most of the states is −13.88 eV, and the next band begins 0.20 eV above that.", "The remaining notes are on the crystal's structure and ground state.", "The ground state's moments on plutonium are the spins alone, without the orbital moments that spin–orbit coupling brings. The real moments on plutonium, and their order, may be quite different, or they may vanish.", "In its magnetic order, a distortion shifts atoms by up to 0.02 Å, which is averaged out in the structure that is given."]}, "run_times": {"this_property": ["Our DFT code, r²SCAN+rVV10 single point with density of states (48 atoms, 36 k-points, 160-point k-mesh for the density of states, spin-polarised): 85 min on 16 vCPUs (Intel Xeon)."]}}